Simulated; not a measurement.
{"formula": "Cu6Zn3Si", "space_group": "P2_1/m", "property": "plasma frequency and Fermi velocity", "method": {"name": "r²SCAN", "program": "The DFT code and BoltzTraP2 26.3.1", "known_error": "In our tests on 28 metals, its plasma frequencies missed the measured ones by 13% in the median and were mostly too high, most of all in the magnets Fe and FeSn, at 1.7 and 2.6 times the measured."}, "notes": ["BoltzTraP2 interpolated the bands from 4832 irreducible k-points. The sums over the Fermi surface are at 300 K, without spin–orbit coupling. The plasma frequency is Drude's, unscreened. All electrons are taken to have one mean free path λ, which isn't calculated. Correlations that make electrons heavier are left out."], "structure": {"cell": {"a": 6.828, "b": 4.242, "c": 9.034, "beta": 111.36}, "sites": [["Cu", "2e", 0.0044, 0.25, 0.1659], ["Cu", "2e", 0.22, 0.25, 0.4695], ["Cu", "2e", 0.4129, 0.25, 0.28], ["Cu", "2e", 0.6038, 0.25, 0.0731], ["Cu", "2e", 0.7967, 0.25, 0.865], ["Cu", "2e", 0.9987, 0.25, 0.6689], ["Zn", "2e", 0.2007, 0.25, 0.9747], ["Zn", "2e", 0.4029, 0.25, 0.776], ["Zn", "2e", 0.8215, 0.25, 0.3706], ["Si", "2e", 0.6177, 0.25, 0.579]], "relaxed_in": "r²SCAN", "starting_structure": "a calculated one from the Alexandria database"}, "values": {"plasma_frequency_eV": 6.11, "rms_fermi_velocity_1e5_m_per_s": 8.17, "resistivity_times_mean_free_path_1e-16_ohm_m2": 11.5, "lowest_plasma_frequency_eV": 5.1, "highest_plasma_frequency_eV": 7.09, "resistivity_times_mean_free_path_along_best_axis_1e-16_ohm_m2": 8.64, "resistivity_times_mean_free_path_along_worst_axis_1e-16_ohm_m2": 15.6}, "ground_state": {"method": "r²SCAN", "program": "dft", "energy_above_hull_meV_per_atom": 49, "magnetic_order": "none"}, "notes_on_the_results": {"notes": ["The plasma frequency is 7.09 eV along b, 5.97 at 8° from a and 5.10 at 8° from the normal to the ab plane, with a root mean square of 6.11. On their own k-mesh, these sums have 0.26 states per eV and atom at the Fermi level.", "The resistivity times λ is 8.64 × 10⁻¹⁶ Ω m² along b, 12.4 at 6° from a and 15.6 at 6° from the normal to the ab plane, with a harmonic mean of 11.5."]}, "run_times": {"this_property": ["r²SCAN single point with band energies, 21 runs (20 atoms, 192 k-points): from 21 s (bands at 95 k-points) to 1.7 min (bands at 444 k-points) on 16 vCPUs, summing to 24 min.", "BoltzTraP2, band interpolation and Boltzmann transport, 4 runs (20 atoms, 9 bands): from 10 s (95 irreducible k-points) to 26 s (1,777 irreducible k-points) on 4 vCPUs (Intel Xeon), summing to 69 s.", "BoltzTraP2, band interpolation and Boltzmann transport (20 atoms, 9 bands, 4,832 irreducible k-points): 63 s on 32 vCPUs (Intel Xeon).", "Together these used 6.9 vCPU-hours."]}}